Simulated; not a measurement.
{"formula": "TlCaVBr6", "space_group": "C2/c", "property": "electric field gradients and quadrupole couplings", "method": {"name": "r²SCAN+U+rVV10 (U = 1 eV on V)", "program": "dft", "known_error": "In our tests on 74 crystals, none a known magnet or with a U, 83 quadrupole couplings lay typically 10% from the measured ones, but small ones can be far off, and in four salts with nearly degenerate d orbitals Fe's Mössbauer splittings were mostly 1.6 to 3 times too large."}, "notes": ["The gradients are for atoms at rest. Vzz is the tensor's principal value of largest size. A coupling is the size of eQVzz/h, for the isotope's tabulated quadrupole moment Q (Stone, IAEA, INDC(NDS)-0833, 2021). A site's number counts its element's sites in the structure's order.", "Spin–orbit coupling is left out, which can move the gradients at and beside Tl. In our tests it moved some heavy elements' by next to nothing, and Bi's in Bi₂Se₃ by over half.", "We haven't compared a gradient at Tl with measurement, so the known error doesn't cover it.", "The gradients are those of the magnetic state, whose order, uneven filling of the orbitals or slight distortion can give a site a gradient or an asymmetry that the structure's symmetry forbids. Where it makes a site's atoms differ, the largest is given. An NQR line leaves out the hyperfine field of that order, which would split it.", "The remaining notes are on the crystal's structure and ground state.", "The crystal's structure is within 0.1 Å of space group P-31c.", "In our tests on five chlorides and bromides, the gap in r²SCAN with a U was up to 1.5 eV too narrow.", "r²SCAN+U+rVV10 can choose the wrong magnetic order, or give one to a crystal that really has none.", "With a U, an order of the d orbitals can distort a crystal far more than it really does."], "caution": "The crystal's structure or ground state is in some doubt; see the notes after the results.", "values": {"sites": {"Tl": {"Vzz_1e21_V_per_m2": -1.46, "asymmetry": 0.33}, "Ca": {"Vzz_1e21_V_per_m2": 0.81, "asymmetry": 0.36, "isotope": "43Ca", "quadrupole_coupling_size_MHz": 0.794, "highest_NQR_line_MHz": 0.168}, "V": {"Vzz_1e21_V_per_m2": 6.93, "asymmetry": 0.39, "isotope": "51V", "quadrupole_coupling_size_MHz": 8.71, "highest_NQR_line_MHz": 1.84}, "Br1": {"Vzz_1e21_V_per_m2": 19.4, "asymmetry": 0.63, "Vzz_axis": "towards a neighbouring V", "isotope": "79Br", "quadrupole_coupling_size_MHz": 145, "highest_NQR_line_MHz": 77.2}, "Br2": {"Vzz_1e21_V_per_m2": 18.5, "asymmetry": 0.62, "Vzz_axis": "towards a neighbouring V", "isotope": "79Br", "quadrupole_coupling_size_MHz": 138, "highest_NQR_line_MHz": 73.4}, "Br3": {"Vzz_1e21_V_per_m2": 18.7, "asymmetry": 0.5, "Vzz_axis": "towards a neighbouring V", "isotope": "79Br", "quadrupole_coupling_size_MHz": 140, "highest_NQR_line_MHz": 72.8}}}, "structure": {"cell": {"a": 7.089, "b": 12.369, "c": 13.505, "beta": 90.35}, "sites": [["Tl", "4a", 0, 0, 0], ["Ca", "4e", 0, 0.3352, 0.25], ["V", "4e", 0, 0.6682, 0.25], ["Br", "8f", 0.1244, 0.4824, 0.8639], ["Br", "8f", 0.1611, 0.1935, 0.8628], ["Br", "8f", 0.2086, 0.1775, 0.3618]], "relaxed_in": "r²SCAN+U+rVV10 (U = 1 eV on V)", "starting_structure": "a calculated one from the Alexandria database"}, "ground_state": {"method": "r²SCAN+U+rVV10", "program": "dft", "energy_above_hull_meV_per_atom": 48, "magnetic_order": "ferromagnetic", "kind_of_order_is_decided_in_this_method": false}, "notes_on_the_results": {"notes": ["By Löwdin's projections, Br1's p orbital along the axis of Vzz holds 1.70 electrons, and the two across it 1.87 each on average; Br2's p orbital along the axis of Vzz holds 1.70 electrons, and the two across it 1.86 each on average; Br3's p orbital along the axis of Vzz holds 1.71 electrons, and the two across it 1.87 each on average. These counts move charge from anions to cations, so they compare only between sites with like neighbours, and to about 0.03 electron. In our tests an imbalance of under 0.2 electron followed the gradient poorly.", "The remaining notes are on the crystal's structure and ground state.", "The crystal's relaxation began in space group P-31c with 18 atoms in the primitive cell, and didn't keep that symmetry.", "The magnetic order is undecided, since the lowest states are too close to rank with confidence. The spins lie 7.1 Å or more apart and hardly couple, so they would be paramagnetic at all but the lowest temperatures.", "The gap depends on the order: in r²SCAN+U+rVV10 and on the same k-points, another state, with opposed spins and no net moment, has a gap that is 0.07 eV wider.", "The electrons with a U may settle in several states, and this is the lowest that a search found in this cell."]}, "run_times": {"this_property": ["r²SCAN+U+rVV10 single point with electric field gradients (18 atoms, 80 k-points, spin-polarised): 61 s on 16 vCPUs (Intel Xeon).", "r²SCAN+U+rVV10 single point (18 atoms, 80 k-points, spin-polarised): 77 s on 16 vCPUs (Intel Xeon).", "Together these used 37 vCPU-minutes."]}}